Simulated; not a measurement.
{"formula": "La2(SeO3)3", "space_group": "Pnma", "property": "Bader charges", "method": {"name": "r²SCAN, with Bader's analysis of the density", "program": "our DFT code", "known_error": "In our tests on over 100 crystals, our DFT code's and VASP's mean charges of an element differed by 0.01 e in the median, and by about 0.3 e at most, in perchlorates, where our DFT code's match a calculation with all the electrons."}, "notes": ["A Bader charge is not an oxidation state: in a salt it's usually smaller, and in an alloy it also counts how the atoms share the space.", "Our own script averages the atoms' charges, and gives any maximum of the density on a bond between two like atoms of a non-metal or metalloid to those atoms.", "The remaining notes are on the crystal's structure and ground state.", "The gap in r²SCAN is typically 20 to 30% too narrow, by our tests."], "caution": "The crystal's structure or ground state is in some doubt; see the notes after the results.", "structure": {"cell": {"a": 8.476, "b": 14.327, "c": 7.1}, "sites": [["La", "8d", 0.1987, 0.0639, 0.1813], ["Se", "4c", 0.4572, 0.25, 0.408], ["Se", "8d", 0.0478, 0.1245, 0.68], ["O", "4c", 0.1565, 0.25, 0.0682], ["O", "8d", 0.0572, 0.6557, 0.7618], ["O", "8d", 0.0745, 0.0403, 0.8508], ["O", "8d", 0.1149, 0.575, 0.413], ["O", "8d", 0.2004, 0.0974, 0.534]], "relaxed_in": "r²SCAN", "starting_structure": "a measured one from the Crystallography Open Database"}, "values": {"mean_charges_e": {"La": 2.3, "Se": 2.05, "O": -1.19}, "mean_basin_volumes_Å3": {"La": 17.8, "Se": 16.4, "O": 14.4}}, "ground_state": {"method": "r²SCAN", "program": "our DFT code", "energy_above_hull_meV_per_atom": 0, "magnetic_order": "none"}, "notes_on_the_results": {"notes": ["The remaining notes are on the crystal's structure and ground state.", "Learned potentials relaxed some other structures of this formula and put them higher, and DFT didn't calculate them, so one may still be lower."]}, "run_times": {"this_property": ["Our DFT code, r²SCAN single point with Bader charges (56 atoms, 48 k-points): 35 s on 16 vCPUs (AMD EPYC)."]}}